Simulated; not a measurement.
{"formula": "Zr3Fe8Ir", "space_group": "R3m", "property": "orbital make-up of the electronic states", "method": {"name": "r²SCAN, with Löwdin's projections of the states", "program": "our DFT code", "known_error": "In our tests on 61 crystals, our DFT code and VASP agreed within 0.05 eV on a centre and 1 point on a share nine times in ten, but another choice of orbitals often changes a share by 10 to 60% of itself, and typically moves a centre by 0.1 eV, or by 0.3 for an early metal's d and 0.7 for a metal's p."}, "notes": ["Our DFT code projects the states on free atoms' orbitals, made orthogonal by Löwdin's method, and our own script averages over energy, so counts and shares are approximate.", "A shell's centre is the mean energy of the middle 80% of its filled states, over all its element's atoms, and its marks are the means around their 10% and 90% points. Its count includes its share of the bonds, so a formally empty shell has one too.", "Energies are from the Fermi level, and states are counted down to −12 eV, or −17 for Zr 4d. A shell may have gaps between its marks, so its centre is a mean and needn't be a level. Weight in a distant band can pull a mark far out, and the centre too.", "Densities of states are of both spins, and are converged to about 5%, except beside narrow peaks and in dips. Those at the Fermi level are averaged over about 0.1 eV, so beside a steep edge they take in its tail.", "The rest of the states lies in shells that aren't named, such as most elements' outer s, or in no orbital, as between the atoms. Most metals' empty p shells aren't projected on, so their neighbours' counts and shares take in part of that weight.", "These states are calculated without spin–orbit coupling, which would split Ir 5d.", "The remaining notes are on the crystal's structure and ground state.", "r²SCAN puts the magnetic metals Cr, Fe and Co too low in energy beside many of their compounds, so one that has been made can seem unstable, most of all where that element is among its competing phases.", "The magnetic orders were compared without spin–orbit coupling, which is strong on Ir, and can change which is lowest.", "r²SCAN can give a metal moments that are too large, or that the real one lacks, and can choose the wrong order."], "structure": {"cell": {"a": 4.944, "c": 24.284}, "sites": [["Zr", "3a", 0, 0, 0], ["Zr", "3a", 0, 0, 0.1285], ["Zr", "3a", 0, 0, 0.5102], ["Fe", "3a", 0, 0, 0.3167], ["Fe", "3a", 0, 0, 0.8168], ["Fe", "9b", 0.1669, 0.8331, 0.3994], ["Fe", "9b", 0.1673, 0.8327, 0.901], ["Ir", "3a", 0, 0, 0.6309]], "relaxed_in": "r²SCAN", "starting_structure": "a calculated one from the Alexandria database"}, "values": {"filled_shells": {"Zr 4d": {"electrons_per_atom": 3.2, "centre_eV": -2.5, "lower_mark_eV": -4.8, "upper_mark_eV": -0.8}, "Fe 3d": {"electrons_per_atom": 6.7, "centre_eV": -2.62, "lower_mark_eV": -4.4, "upper_mark_eV": -1.0}, "Ir 5d": {"electrons_per_atom": 8.0, "centre_eV": -2.93, "lower_mark_eV": -4.7, "upper_mark_eV": -1.3}}, "states_at_the_fermi_level_per_eV_per_atom": 0.72, "mean_states_per_eV_per_atom_in_ranges_from_the_fermi_level": {"−1.5 to 0 eV": 1.06, "−0.3 to 0 eV": 0.61, "0 to 0.3 eV": 0.73, "0 to 1.5 eV": 0.9}, "shares_at_the_fermi_level_percent": {"Fe 3d": 55, "Zr 4d": 22, "Ir 5d": 8, "the rest": 15}, "states_at_the_fermi_level_per_eV_per_atom_of_its_element": {"Zr 4d": 0.65, "Fe 3d": 0.59, "Ir 5d": 0.69}}, "ground_state": {"method": "r²SCAN", "program": "our DFT code", "energy_above_hull_meV_per_atom": 57, "magnetic_order": "ferrimagnetic"}, "notes_on_the_results": {"notes": ["Within 1.5 eV of the Fermi level the density of states, per eV and atom and averaged over about 0.1 eV, is highest (2.00) at −1.25 eV. Within 1.5 eV of the Fermi level it is lowest (0.26) at −0.55 eV."]}, "run_times": {"this_property": ["Our DFT code, r²SCAN single point with density of states (12 atoms, 9×9×9 k-mesh, 16×16×16 k-mesh for the density of states, spin-polarised): 3.9 min on 16 vCPUs (Intel Xeon)."]}}